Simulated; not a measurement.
{"fragment": "Ru(acac)3", "formula": "RuC15H21O6", "covered_by": "Al*, 10 in the cell, or 5.9 a nm²", "abbreviations": {"acac": "acetylacetonate, C5H7O2"}, "face": "Ru(10-15)", "about": "Part of a network of reactions for the thermal atomic layer deposition of Ru on itself. The slab was cut from the crystal at rev-vdW-DF2's lattice (a = 2.711, c = 4.276 Å), and is 7.2 Å thick, with its lowest 50% of atoms held. It has narrow (0001) terraces, between steps of both close-packed sorts. In rev-vdW-DF2's tests of this slab with Cl, CO and an adatom, a finer k-mesh than the energies' moved an energy of adsorption by up to 0.01 eV (0.6%), a wider cell (where the site was the same) by 0.01 eV (0.6%), and more held layers by 0.13 eV (7.0%), where the percentages are of those energies' mean size.", "method": "Plane-wave PAW DFT in our DFT code. rev-vdW-DF2 made the structures and vibrations, from starts that learned potentials proposed, and r²SCAN+rVV10, optB88-vdW and RPBE are single points on those structures. optB88-vdW is close kin to rev-vdW-DF2, so their agreement shows little. RPBE has no dispersion, so it binds large fragments too weakly, to the slab and to each other. A star marks what is adsorbed. Energies are electronic, with no zero-point energy unless they say so. PET-MAD ran with D3 dispersion. The slab is Ru100, with its lowest 50 atoms held, in a cell of 1.69 nm² by 27.5 Å, with a dipole correction. Its k-mesh is 2×2 shifted for structures and 2×2 shifted for energies, which are extrapolated from a Gaussian smearing of 0.2 eV. Each energy had a search for lower electronic states. rev-vdW-DF2's also tested for a magnet, and the other methods have spin only where it found one. In a bond or a structure the slab's atoms are marked (s) and the layer's (l), and z is from the slab's highest atom under the layer alone. Atoms count as bonded within 1.22 times the sum of their covalent radii plus 0.1 Å, and hollows of different stacking aren't told apart. Wavenumbers are with the slab held still, so by the reduced mass the stretch of a bond to one of its atoms is too low, by up to about half where that atom is much the lighter. The layer is held still too, so the stretch of a heavy atom's bond to one of its light atoms can be several times too low. The layer serves as the surface. Its atoms stay near their places in the lowest arrangement found in which all touch the slab, and none of the slab's moves by over about 1.8 Å. Each energy is taken against that layer alone. Whatever the equation names is added to the whole layer. Whether such a layer would form, or last at a process's temperature, isn't tested here.", "the_layer_alone_in_rev-vdW-DF2": {"copies_by_their_bonds": {"Al to 5 Ru": 10}, "contacts_of_bonding_length_between_copies": {"Al–Al": 10}}, "known_errors": ["Against 9 binding energies of H, O and small molecules on Ru, Rh and Ir, derived from measurements, the mean absolute error was 0.33 eV (29% of the mean size) in rev-vdW-DF2, 0.49 (43%) in r²SCAN+rVV10, 0.33 (29%) in optB88-vdW and 0.29 (25%) in RPBE. In rev-vdW-DF2, all of them were too strong. RPBE's error is mostly that of NH₃ and two alkanes, which it binds too weakly or not at all. In rev-vdW-DF2, 7 differences between them of over 0.2 eV (0.61 on average) were 25% off, and 100% had the right sign. So rev-vdW-DF2 missed our pass mark (0.2 eV and 25%, with differences under 50% off and 85% right in sign). Trends between faces are barely tested. No measured case had a halogen, a precursor or a large ligand, or was on Mo or a compound.", "In all 26 whole reactions that were checked against tabulated enthalpies (of metal halides, carbonyls and RuO₄), all four methods put the way from the gaseous precursor to the film too far uphill, by a mean 1.6 to 1.9 eV a molecule (47% to 57% of the mean size). Their spread doesn't show this error, and how it's shared among the steps is unknown.", "That check is of clean faces. Among spectators only two values were checked, water's binding among O on Ru and CO's barrier to burning among O on Rh (with 0.44 of a layer, against the measured 0.5), and the mean absolute error was 0.18 eV (20% of the mean size) in rev-vdW-DF2, 0.33 (37%) in r²SCAN+rVV10, 0.18 (21%) in optB88-vdW and 0.27 (30%) in RPBE. These are too few for a pass.", "A lower arrangement may exist. A fragment that is no step's reactant has seldom had such a start.", "Of 161 random states and tops on covered faces, a search twice as long from another seed found one lower by over 0.1 eV for 29 (18%), by 1.12 eV at most, and only a higher one for 25. It found one for 1 of the 2 that had none.", "In 14 random cases with no spin in the narrower cells, VASP's r²SCAN+rVV10 gave the saddles' heights over their two ends within 0.008 eV of this program's on average (1.0% of their mean size), and 0.04 eV at worst."], "search": "The learned potential PET-MAD relaxed 112 starts, and then 96 changes to the lowest. The starts brought the free molecule down onto the layer, so a lower form may lie behind a barrier. Another learned potential relaxed the lowest again, with more starts. DFT relaxed 5 of the proposed structures. The given state is from one that was taken from the path of a step.", "reaction": "Ru(acac)3(g) → Ru(acac)3*", "its_energy_eV": {"covered": {"rev-vdW-DF2": -3.04, "r²SCAN+rVV10": -3.6, "optB88-vdW": -3.04, "RPBE": 0.24, "range": "3.84 eV, 155% of their mean size (0.56 eV without RPBE)", "signs": "differ, but only by RPBE's"}, "clean": {"rev-vdW-DF2": -5.6, "r²SCAN+rVV10": -6.42, "optB88-vdW": -5.63, "RPBE": -1.45}}, "rise_from_the_clean_face_eV": {"rev-vdW-DF2": 2.56, "r²SCAN+rVV10": 2.82, "optB88-vdW": 2.59, "RPBE": 1.69, "range": "1.13 eV, 47% of their mean size (0.26 eV without RPBE)", "signs": "agree"}, "in_rev-vdW-DF2": {"bonded": "C to 1 Ru (×2); O to 1 Al (×2); C to 3 Ru; H to 1 Ru (×2)", "bonded_on_the_clean_face": "Ru to 2 Ru; O to 1 Ru (×4); C to 1 Ru (×3); C to 2 Ru", "bonds_to_the_slab_Å": {"C6–Ru(s)": [2.21], "O7–Al(l)": [1.82], "C8–Ru(s)": [2.2, 2.38, 2.53], "H9–Ru(s)": [1.85], "C10–Ru(s)": [2.19], "H13–Ru(s)": [1.94], "O15–Al(l)": [1.82]}, "own_bonds_Å": {"C2–C6": 1.51, "Ru1–O7": 2.12, "C6–O7": 1.43, "C6–C8": 1.46, "C8–H9": 1.18, "C8–C10": 1.48, "C10–C11": 1.52, "C11–H13": 1.15, "Ru1–O15": 2.09, "C10–O15": 1.44, "C16–C20": 1.5, "Ru1–O21": 2.0, "C20–O21": 1.29, "C20–C22": 1.41, "C22–C24": 1.4, "C24–C25": 1.51, "Ru1–O29": 1.98, "C24–O29": 1.29, "C30–C34": 1.51, "Ru1–O35": 2.02, "C34–O35": 1.29, "C34–C36": 1.4, "C36–C38": 1.41, "C38–C39": 1.51, "Ru1–O43": 1.98, "C38–O43": 1.29}, "bader_charge_e": -1.68, "bader_charges_e": {"Ru1": 1.5, "C2": 0.0, "C6": 0.34, "O7": -1.25, "C8": -0.2, "C10": 0.32, "C11": -0.03, "O15": -1.24, "C16": 0.0, "C20": 0.73, "O21": -1.1, "C22": -0.05, "C24": 0.71, "C25": 0.03, "O29": -1.06, "C30": 0.02, "C34": 0.73, "O35": -1.09, "C36": -0.06, "C38": 0.72, "C39": 0.03, "O43": -1.06}, "work_function_eV": {"the_layer_alone": 4.55, "with_it": 3.76}, "moment_of_the_cell_μB": 0.65, "structure_Å": "Ru1 0.00 0.00 3.71; C2 -0.91 -3.30 2.33; H3 -0.01 -3.94 2.25; H4 -1.11 -3.09 3.40; H5 -1.81 -3.90 2.01; C6 -0.72 -2.00 1.60; O7 0.43 -1.34 2.12; C8 -1.89 -1.16 1.34; H9 -2.84 -1.72 1.76; C10 -2.03 0.29 1.52; C11 -3.28 0.76 2.24; H12 -3.82 -0.05 2.75; H13 -4.02 1.40 1.63; H14 -3.00 1.52 2.99; O15 -0.88 0.97 2.07; C16 3.83 1.87 3.56; H17 4.24 1.52 2.59; H18 4.65 1.92 4.29; H19 3.42 2.88 3.38; C20 2.74 0.94 3.98; O21 1.69 0.97 3.24; C22 2.93 0.09 5.08; H23 3.90 0.15 5.58; C24 2.04 -0.88 5.57; C25 2.45 -1.79 6.70; H26 1.71 -1.73 7.51; H27 2.47 -2.83 6.34; H28 3.44 -1.53 7.09; O29 0.84 -1.08 5.14; C30 -3.60 -1.60 5.42; H31 -4.29 -1.24 6.20; H32 -4.17 -1.77 4.49; H33 -3.20 -2.58 5.73; C34 -2.47 -0.65 5.17; O35 -1.71 -0.97 4.18; C36 -2.31 0.50 5.96; H37 -3.06 0.66 6.74; C38 -1.32 1.48 5.84; C39 -1.35 2.70 6.72; H40 -1.47 3.60 6.10; H41 -0.39 2.81 7.24; H42 -2.16 2.66 7.45; O43 -0.34 1.46 5.00; Ru(s) -0.83 -2.05 -0.61; Al(l) 1.37 -0.87 0.63; Ru(s) -2.14 0.36 -0.67; Ru(s) -3.49 -1.94 0.04; Ru(s) -4.70 0.55 0.02; Al(l) 0.04 1.57 0.63"}, "notes": ["Ru(acac)3* is bound differently on the clean face (Ru to 2 Ru; O to 1 Ru (×4); C to 1 Ru (×3); C to 2 Ru), so the two faces' values are of unlike states."], "run_times": ["a search for a fragment's layers with the learned potential PET-MAD (135 atoms): 1,962 s on 16 vCPUs (AMD EPYC).", "anneals by molecular dynamics, and relaxations with a learned potential, and not DFT (110 atoms): 121 s on one shared H100.", "relaxations with a learned potential, and not DFT, 2 runs (110 to 153 atoms): 2 to 57 s each on one shared H100.", "rev-vdW-DF2 relaxation of a slab in our DFT code, 7 runs (110 to 153 atoms): 91 to 3,723 s each on 16 vCPUs (AMD EPYC, Intel Xeon).", "rev-vdW-DF2 single point on a slab in our DFT code, with a search for lower electronic states, 4 runs (110 to 153 atoms): 54 to 779 s each on 16 vCPUs (AMD EPYC).", "a search for a fragment's poses with the learned potential PET-MAD (153 atoms): 2,495 s on 16 vCPUs (AMD EPYC).", "r²SCAN+rVV10 single point on a slab in our DFT code, with a search for lower electronic states, 2 runs (110 to 153 atoms): 433 to 7,166 s each on 16 vCPUs (AMD EPYC, Intel Xeon).", "optB88-vdW single point on a slab in our DFT code, with a search for lower electronic states, 2 runs (110 to 153 atoms): 177 to 732 s each on 16 vCPUs (AMD EPYC).", "RPBE single point on a slab in our DFT code, with a search for lower electronic states, 2 runs (110 to 153 atoms): 60 to 726 s each on 16 vCPUs (AMD EPYC, Intel Xeon).", "rev-vdW-DF2 force constants of an adsorbate by finite differences in our DFT code, 8 runs (153 atoms): 2,586 to 4,752 s each on 16 vCPUs (AMD EPYC, Intel Xeon)."]}